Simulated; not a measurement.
{"formula": "CaMoF6", "space_group": "C2/m", "property": "orbital make-up of the electronic states", "method": {"name": "r²SCAN+U (U = 2.7 eV on Mo), with Löwdin's projections of the states", "program": "our DFT code", "known_error": "In our tests on eleven compounds of Cr to Ni, VASP's U, which acts on other orbitals than our DFT code's, gave the d states 1 to 9 points more of the valence edge, in one made the lowest empty state another band's, and moved the d states' centre up by up to 0.4 eV and the anion's p down by up to 0.6 in the five where those were compared, while another choice of orbitals often changes a share by 10 to 60% of itself."}, "notes": ["Our DFT code projects the states on free atoms' orbitals, made orthogonal by Löwdin's method, and our own script averages over energy, so counts and shares are approximate.", "A shell's centre is the mean energy of the middle 80% of its filled states, over all its element's atoms, and its marks are the means around their 10% and 90% points. Its count includes its share of the bonds, so a formally empty shell has one too.", "What a shell has below the lowest energy that is counted, as in the 2s bands of N, O and F, is left out, so its count can be short.", "Energies are from the valence-band top, and states are counted down to −12 eV. A shell may have gaps between its marks, so its centre is a mean and needn't be a level. Weight in a distant band can pull a mark far out, and the centre too.", "The U lowers the filled states of the shell that it acts on and raises the empty ones, so these figures depend on its size.", "The shares of the highest filled and the lowest empty state are means over any states that are degenerate with them. Those within 0.3 eV can differ, since a flatter band nearby can outweigh that state.", "The rest of the states lies in shells that aren't named, such as most elements' outer s, or in no orbital, as between the atoms. Most metals' empty p shells aren't projected on, so their neighbours' counts and shares take in part of that weight.", "The empty d shell of Ca is projected on for the shares, and not for the counts.", "The d shell of Ca is wide enough to take in part of the neighbours' states, so its weight in the filled states can be too high.", "The remaining notes are on the crystal's structure and ground state.", "The gap in r²SCAN+U may be too narrow, but a U on Mo or W can also open a gap in a crystal that is really a metal.", "r²SCAN+U can choose the wrong magnetic order, or give one to a crystal that really has none."], "caution": "The crystal's structure or ground state is in some doubt; see the notes after the results.", "values": {"filled_shells": {"Mo 4d": {"electrons_per_atom": 3.4, "centre_eV": -3.77, "lower_mark_eV": -6.3, "upper_mark_eV": 0.0}, "F 2p": {"electrons_per_atom": 5.6, "centre_eV": -4.11, "lower_mark_eV": -5.8, "upper_mark_eV": -3.0}}, "shares_within_0.3_eV_of_the_valence_band_top_percent": {"Mo 4d": 58, "F 2p": 38, "Ca 3d": 1, "the rest": 3}, "shares_within_0.3_eV_of_the_conduction_band_bottom_percent": {"Mo 4d": 75, "F 2p": 20, "Ca 3d": 1, "the rest": 4}, "shares_of_the_highest_filled_state_percent": {"Mo 4d": 58, "F 2p": 39, "the rest": 3}, "shares_of_the_lowest_empty_state_percent": {"Mo 4d": 75, "F 2p": 17, "Ca 3d": 5, "the rest": 4}}, "structure": {"cell": {"a": 10.122, "b": 5.947, "c": 5.811, "beta": 125.65}, "sites": [["Ca", "2a", 0, 0, 0], ["Mo", "2d", 0, 0.5, 0.5], ["F", "4i", 0.2636, 0, 0.3454], ["F", "8j", 0.0411, 0.2689, 0.7709]], "relaxed_in": "r²SCAN+U (U = 2.7 eV on Mo)", "starting_structure": "a calculated one from the Alexandria database"}, "ground_state": {"method": "r²SCAN+U", "program": "our DFT code", "energy_above_hull_meV_per_atom": 0, "magnetic_order": "antiferromagnetic", "kind_of_order_is_decided_in_this_method": false}, "notes_on_the_results": {"notes": ["The remaining notes are on the crystal's structure and ground state.", "The crystal's relaxation moved far from the starting structure.", "The magnetic order is undecided, since the lowest states are too close to rank with confidence.", "The gap depends on the order: in r²SCAN+U and on the same k-points, another state, with a net moment of 2.0 μB per formula unit, has a gap that is 0.10 eV narrower.", "The electrons with a U may settle in several states, and this is the lowest that a search found in this cell."]}, "run_times": {"this_property": ["Our DFT code, r²SCAN+U single point with density of states, 2 runs (16 atoms, 75 k-points, 700-point k-mesh for the density of states, spin-polarised): 51 to 56 s each on 16 vCPUs (AMD EPYC).", "Of these, the runs added for the analysis of the shells (methods run: r²SCAN+U) used 14 vCPU-minutes.", "Of these, the runs added for the analysis of the band edges (methods run: r²SCAN+U) used 15 vCPU-minutes.", "A calculation may also rest on runs that weren't added for it."]}}